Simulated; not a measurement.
{"formula": "NaMg(SO4)F·2H2O", "space_group": "P2_1/m", "property": "Seebeck coefficient against doping and temperature", "of": {"carriers": "electrons"}, "method": {"name": "Boltzmann equation at a constant relaxation time, on r²SCAN's bands with spin–orbit coupling", "program": "The DFT code and BoltzTraP2 26.3.1", "known_error": "In our only tests with gaps over 1 eV in r²SCAN, on three oxides and TiCoSb, whose gaps reach 2.2 eV, it fell short of all 14 measured coefficients, typically by a third."}, "notes": ["BoltzTraP2 interpolated the bands from 135 k-points that symmetry leaves distinct, and misses further points near the edges by about 1 meV.", "Each mass is that of one parabolic band with as many electrons and the same conductivity or Seebeck coefficient.", "The values without an axis are for grains of all orientations side by side. In so low a symmetry the axes are the conductivity's principal ones, which are found anew at each doping and temperature.", "While one sign of carrier conducts, the coefficient depends on how the relaxation time changes with energy, and not on its length. The second set of values has scattering in proportion to the density of states, which in doped crystals missed measurements by more, nearly always falling short, and sometimes had the wrong sign.", "The highest power factor is sought among the dopings of 10¹⁷ to 10²¹ per cm³ that give the coefficient the carriers' own sign, and leave the Fermi level within 0.5 eV of the gap.", "Doping only moves the Fermi level in the static crystal's bands, which is crude at 10²¹ per cm³. Phonon drag and polarons are left out, and whether the crystal can be so doped or so heated isn't calculated.", "The remaining notes are on the crystal's structure and ground state.", "The gap in r²SCAN is typically 20 to 30% too narrow, by our tests."], "caution": "Some of these results are doubtful; see the notes after them.", "values": {"net_doping_per_cm3": [1e+18, 1e+19, 1e+20, 1e+21], "seebeck_coefficient_microvolt_per_K": {"300 K": [-410, -219, -72, null], "600 K": [-500, -305, -129, null], "900 K": [-554, -356, -171, null]}, "seebeck_coefficient_with_scattering_by_density_of_states_microvolt_per_K": {"300 K": [-362, -176, -48, null], "600 K": [-453, -259, -93, null], "900 K": [-505, -309, -130, null]}, "seebeck_coefficient_by_axis_microvolt_per_K": {"best conducting": {"300 K": [-410, -219, -72, null], "600 K": [-500, -304, -129, null], "900 K": [-553, -356, -171, null]}, "second": {"300 K": [-410, -219, -71, null], "600 K": [-500, -304, -129, null], "900 K": [-553, -356, -171, null]}, "third": {"300 K": [-410, -219, -72, null], "600 K": [-501, -305, -129, null], "900 K": [-554, -357, -172, null]}}, "conductivity_over_relaxation_time_1e18_per_ohm_m_s": {"300 K": [0.053, 0.53, 5.2, null], "600 K": [0.052, 0.52, 5.1, null], "900 K": [0.051, 0.51, 5.0, null]}, "conductivity_over_relaxation_time_by_axis_1e18_per_ohm_m_s": {"best conducting": {"300 K": [0.054, 0.54, 5.2, null], "600 K": [0.053, 0.53, 5.2, null], "900 K": [0.052, 0.52, 5.1, null]}, "second": {"300 K": [0.053, 0.53, 5.1, null], "600 K": [0.052, 0.52, 5.1, null], "900 K": [0.051, 0.51, 5.0, null]}, "third": {"300 K": [0.052, 0.52, 5.1, null], "600 K": [0.051, 0.51, 5.0, null], "900 K": [0.05, 0.5, 5.0, null]}}, "fermi_level_above_the_conduction_band_bottom_eV": {"300 K": [-0.06, 0.01, 0.14, null], "600 K": [-0.17, -0.05, 0.13, null], "900 K": [-0.31, -0.12, 0.1, null]}, "conductivity_mass_in_electron_masses": {"300 K": [0.53, 0.53, 0.55, null], "600 K": [0.54, 0.54, 0.55, null], "900 K": [0.55, 0.55, 0.56, null]}, "seebeck_mass_in_electron_masses": {"300 K": [0.52, 0.52, 0.53, null], "600 K": [0.53, 0.53, 0.53, null], "900 K": [0.53, 0.53, 0.53, null]}, "highest_power_factor_over_relaxation_time_1e10_W_per_m_K2_s": {"300 K": 3.0, "600 K": 8.4, "900 K": 15}, "doping_at_that_power_factor_per_cm3": {"300 K": 3e+19, "600 K": 1e+20, "900 K": 2e+20}, "seebeck_coefficient_at_that_power_factor_microvolt_per_K": {"300 K": -130, "600 K": -131, "900 K": -134}, "gap_of_these_bands_eV": 6.0}, "structure": {"cell": {"a": 5.687, "b": 7.201, "c": 7.171, "beta": 113.2}, "sites": [["Na", "2e", 0.37, 0.25, 0.8051], ["Mg", "2a", 0, 0, 0], ["H", "4f", 0.3006, 0.5942, 0.3748], ["H", "4f", 0.4277, 0.0708, 0.3071], ["S", "2e", 0.8518, 0.25, 0.3072], ["O", "2e", 0.1123, 0.25, 0.4599], ["O", "2e", 0.6636, 0.25, 0.4077], ["O", "4f", 0.2019, 0.5825, 0.8245], ["O", "4f", 0.33, 0.5441, 0.2595], ["F", "2e", 0.118, 0.25, 0.9823]], "relaxed_in": "r²SCAN", "starting_structure": "a measured one from the Crystallography Open Database"}, "ground_state": {"method": "r²SCAN", "program": "dft", "energy_above_hull_meV_per_atom": 0, "magnetic_order": "none"}, "notes_on_the_results": {"notes": ["The bands have a gap of 6.00 eV, against a gap of 6.00 eV without spin–orbit coupling.", "Within 0.3 eV of their bottom, the conduction bands have minima at Γ (one valley).", "A null Seebeck coefficient at one doping is where the Fermi level would lie over 0.5 eV beyond the gap, which wasn't calculated."]}, "run_times": {"this_property": ["r²SCAN+SOC single point with band energies, 3 runs (28 atoms, 40 k-points): from 23 s (bands at 40 k-points) to 34 s (bands at 80 k-points) on 16 vCPUs (AMD EPYC), summing to 84 s.", "BoltzTraP2, band interpolation and Boltzmann transport (28 atoms, 8 bands, 135 irreducible k-points): 5 s on 4 vCPUs (Intel Xeon).", "BoltzTraP2, band interpolation and search for valleys (28 atoms, 8 bands, 135 irreducible k-points): 3 s on 4 vCPUs (Intel Xeon).", "Together these used 23 vCPU-minutes."]}}